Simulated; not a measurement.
{"formula": "Tl6TeI2Cl2", "space_group": "C2/m", "property": "relaxed structure and formation energy", "method": {"name": "r²SCAN+rVV10", "program": "our DFT code"}, "notes": ["A learned potential took the relaxation's first steps, and DFT finished it. No distortion of lower symmetry was looked for, except any that an order of spins or orbitals brings, so the crystal may be unstable against one.", "The values with spin–orbit coupling rest on a further run, with no atom moved. All the others leave it out. In our tests on six compounds, our DFT code and VASP differed by 0.01 eV per atom on average in the coupling's effect on the formation energy.", "The hull is built from a list of measured and predicted phases of these elements, in the same method. Most of those were relaxed by a learned potential and then loosely by DFT, which in a few left the potential's cell as it was.", "Without spin–orbit coupling, which lowers free atoms of Tl, Pb, Bi and Po, the cohesive energy is too high.", "A label such as Tl1 counts that element's sites, in the structure's order.", "Our list of phases has no other structure of this formula, so none was compared.", "Without spin–orbit coupling, the gap in r²SCAN+rVV10 of a halide of Tl or Pb is typically about 10% too narrow.", "With spin–orbit coupling a gap in r²SCAN+rVV10 is usually too narrow, so it needn't be nearer the real one than the gap without."], "structure": {"cell": {"a": 6.796, "b": 15.001, "c": 8.555, "beta": 115.79}, "sites": [["Tl", "4i", 0.2949, 0, 0.8004], ["Tl", "8j", 0.1869, 0.3426, 0.7471], ["Te", "2a", 0, 0, 0], ["I", "4h", 0, 0.1446, 0.5], ["Cl", "4g", 0, 0.2942, 0]], "relaxed_in": "r²SCAN+rVV10", "before_relaxation": {"source": "a calculated one from the Alexandria database", "space_group": "C2/m", "cell": {"a": 7.245, "b": 15.332, "c": 8.717, "beta": 114.12}, "sites": [["Tl", "4i", 0.2801, 0, 0.797], ["Tl", "8j", 0.2221, 0.3368, 0.7615], ["Te", "2a", 0, 0, 0], ["I", "4h", 0, 0.1448, 0.5], ["Cl", "4g", 0, 0.3002, 0]]}}, "values": {"formation_energy_eV_per_atom": -0.744, "energy_above_hull_meV_per_atom": 61, "cohesive_energy_eV_per_atom": 2.76, "band_gap_eV": 1.45, "gap_is_direct": false, "least_direct_gap_eV": 1.62, "density_g_per_cm3": 7.1, "volume_Å3_per_atom": 35.7, "magnetic_order": "none", "formation_energy_with_spin_orbit_eV_per_atom": -0.669, "band_gap_with_spin_orbit_eV": 1.28, "least_direct_gap_with_spin_orbit_eV": 1.44, "dimensions_of_bonding": 3, "is_polar": false, "nearest_neighbours_Å": {"Tl–Cl": 3.04, "Tl–Te": 3.15, "Tl–I": 3.29}, "neighbours": {"Tl1": "1 Te at 3.15 Å, 2 I at 3.29 Å, 3 Tl (1 at 3.34 and 2 at 3.73 Å) and 2 Cl at 3.51 Å", "Tl2": "2 Cl at 3.04 and 3.07 Å, 1 Te at 3.28 Å, 2 I at 3.55 and 3.60 Å and 1 Tl at 3.73 Å [1 more I at 4.21 Å]", "Te": "6 Tl (2 at 3.15 and 4 at 3.28 Å)", "I": "6 Tl (2 at 3.29, 2 at 3.55 and 2 at 3.60 Å)", "Cl": "6 Tl (2 at 3.04, 2 at 3.07 and 2 at 3.51 Å)"}, "lowest_mixture_of_other_formulas": [{"formula": "TlCl", "space_group": "Pm-3m", "share_of_atoms": 0.364, "formation_energy_eV_per_atom": -1.214, "structure_is_from": "the Materials Project"}, {"formula": "Tl5Te2I", "space_group": "I4/mcm", "share_of_atoms": 0.364, "formation_energy_eV_per_atom": -0.456, "structure_is_by_analogy": true}, {"formula": "TlI", "space_group": "Cmcm", "share_of_atoms": 0.273, "formation_energy_eV_per_atom": -0.724, "structure_is_from": "the Materials Project"}], "energy_above_that_mixture_meV_per_atom": 61}, "notes_on_the_results": {"notes": ["Through its 1 Te, 2 I and 2 Cl, each Tl shares edges with 8 Tl, and corners with 9 Tl (Tl–Cl/I/Te–Tl 66 to 180°).", "The formation energy is relative to hcp Tl, trigonal Te, solid I₂ and Cl₂ molecules.", "No moments survive from a start with parallel spins.", "The band gap is indirect, from Γ to the zone-boundary point k = (0.5, 0.5, −0.5). The least direct gap lies at the zone-boundary point k = (0.5, 0.5, −0.5). Here k is in the reciprocal axes of the conventional cell."], "on_the_method": {"known_error": "On compounds with a large volume per atom in our tests, it missed measured formation enthalpies by 0.06 eV per atom and volumes by 1.7% on average. Its competing phases and elements may have used any of our builds. Put on one zero, their energies agreed within 0.13 meV per atom in nine of ten, but about one magnetic run in fifty ended in another state."}}, "run_times": {"relaxation_and_ground_state": ["The learned potential PET-MAD, first guess at the structure, which DFT may not use (11 atoms): 19 s on 4 vCPUs (Intel Xeon).", "Our DFT code, r²SCAN+rVV10 single point (11 atoms, 40 k-points, spin-polarised): 17 s on 16 vCPUs (Intel Xeon).", "Our DFT code, r²SCAN+rVV10 single point (11 atoms, 20 k-points): 10 s on 4 vCPUs (Intel Xeon).", "Our DFT code, r²SCAN+rVV10 relaxation, 2 runs (11 atoms): 11 s (108 k-points, 2 steps) and 19 s (40 k-points, 10 steps) on 16 vCPUs (Intel Xeon).", "Our DFT code, r²SCAN+rVV10 single point with band energies, 2 runs (11 atoms, 40 k-points): 14 s (bands at 77 k-points) and 19 s (bands at 52 k-points) on 16 vCPUs (Intel Xeon).", "Our DFT code, r²SCAN+rVV10+SOC single point with band energies, 2 runs (11 atoms, 20 k-points): 13 s (bands at 11 k-points) and 19 s (with a search for the band edges over many further k-points) on 16 vCPUs (Intel Xeon).", "Together these used 32 vCPU-minutes."]}}